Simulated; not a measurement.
{"series": "Ions by the loss of allyl from Ru(allyl)(CO)ₙ, in the gas", "what_changes": "the number of CO ligands, n", "about": "These values are gathered from the members' own records, and the series may have further members that aren't given here. A pair of members is compared in the methods that have both. The methods disagree on it if two put it in opposite orders, each by more than any stated margin, and it's otherwise too close to tell if one is within that margin. Signs are counted likewise. A percentage is null where the mean size is within the margin. Agreement between methods doesn't show that they're right.", "quantities": [{"quantity": "the threshold at 0 K of dissociative attachment, with the electron on what is lost, in eV", "methods_and_checks": ["A threshold is the least energy that an electron has to bring for the parts at rest, with no barrier or resonance calculated, and a negative one means that the step gives out energy. Single points in PySCF, in a triple-zeta basis with diffuse functions (quadruple zeta for CCSD(T)), on ωB97X-D3(BJ) structures, with a shared spin–orbit shift and, unless the value is vertical, zero-point energy. A member may never have been made. Each ion has the lowest form that any start reached. Other isomers weren't searched for, and may lie lower. Thresholds of attachment aren't checked against measurements."], "members": [{"member": "e⁻ + Ru(allyl) → Ru + allyl⁻", "note": "One determinant may give only part of the spin–orbit lowering of the free Ru, so thresholds that produce it may be too high.", "ωB97M-V": 2.29, "PBE0-D3(BJ)": 2.2, "r²SCAN-D4": 2.32, "B2GP-PLYP-D3(BJ)": 2.41, "CCSD(T)": 2.35}, {"member": "e⁻ + Ru(allyl)(CO) → Ru(CO) + allyl⁻", "ωB97M-V": 2.36, "PBE0-D3(BJ)": 2.41, "r²SCAN-D4": 2.45, "B2GP-PLYP-D3(BJ)": 2.55, "CCSD(T)": 2.54}, {"member": "e⁻ + Ru(allyl)(CO)2 → Ru(CO)2 + allyl⁻", "ωB97M-V": 2.74, "PBE0-D3(BJ)": 2.74, "r²SCAN-D4": 2.69, "B2GP-PLYP-D3(BJ)": 2.63, "CCSD(T)": 2.65}, {"member": "e⁻ + Ru(allyl)(CO)3 → Ru(CO)3 + allyl⁻", "ωB97M-V": 2.21, "PBE0-D3(BJ)": 2.18, "r²SCAN-D4": 2.19, "B2GP-PLYP-D3(BJ)": 2.2}], "agreement": {"margin": 0.05, "all methods": {"on_each_member's_sign": {"agree": 4, "disagree": 0}, "on_each_pair's_order": {"agree": 5, "disagree": 0, "too_close_to_tell": 1}}, "PBE0-D3(BJ) against ωB97M-V": {"on_each_member's_sign": {"agree": 4, "disagree": 0}, "on_each_pair's_order": {"agree": 5, "disagree": 0, "too_close_to_tell": 1}, "mean_difference": -0.0175, "mean_absolute_difference_as_percent_of_the_mean_size": 1.8, "mean_absolute_difference_in_changes_between_members_as_percent_of_their_mean_size": 27.1}, "r²SCAN-D4 against ωB97M-V": {"on_each_member's_sign": {"agree": 4, "disagree": 0}, "on_each_pair's_order": {"agree": 6, "disagree": 0}, "mean_difference": 0.0125, "mean_absolute_difference_as_percent_of_the_mean_size": 2.0, "mean_absolute_difference_in_changes_between_members_as_percent_of_their_mean_size": 28.3}, "B2GP-PLYP-D3(BJ) against ωB97M-V": {"on_each_member's_sign": {"agree": 4, "disagree": 0}, "on_each_pair's_order": {"agree": 6, "disagree": 0}, "mean_difference": 0.0475, "mean_absolute_difference_as_percent_of_the_mean_size": 4.5, "mean_absolute_difference_in_changes_between_members_as_percent_of_their_mean_size": 62.0}, "CCSD(T) against ωB97M-V": {"on_each_member's_sign": {"agree": 3, "disagree": 0}, "on_each_pair's_order": {"agree": 3, "disagree": 0}, "mean_difference": 0.05, "mean_absolute_difference_as_percent_of_the_mean_size": 4.5, "mean_absolute_difference_in_changes_between_members_as_percent_of_their_mean_size": 60.0}}}, {"quantity": "the threshold at 0 K of dissociative ionisation, in eV", "methods_and_checks": ["A threshold is the least energy that an electron has to bring for the parts at rest, with no barrier or resonance calculated, and a negative one means that the step gives out energy. Single points in PySCF, in a triple-zeta basis with diffuse functions (quadruple zeta for CCSD(T)), on ωB97X-D3(BJ) structures, with a shared spin–orbit shift and, unless the value is vertical, zero-point energy. A member may never have been made. Each ion has the lowest form that any start reached. Other isomers weren't searched for, and may lie lower. The check that follows covers only the members that are marked as within it. On 16 measured thresholds of dissociative ionisation (of halomethanes, three hydrides and three carbonyls), ωB97M-V is off by a mean of 0.25 eV (2.1%), which passes the limit of 3% that was set beforehand, as do its trends."], "members": [{"member": "e⁻ + Ru(allyl) → Ru⁺ + allyl + 2 e⁻", "note": "ωB97M-V is 0.38 eV from CCSD(T) for this value, so the main value is unsure. CCSD(T) is unsure, since its triples move it by 0.77 eV for this value. Its own record has more doubts.", "ωB97M-V": 9.66, "PBE0-D3(BJ)": 9.91, "r²SCAN-D4": 10.17, "B2GP-PLYP-D3(BJ)": 10.03, "CCSD(T)": 10.04}, {"member": "e⁻ + Ru(allyl)(CO) → Ru(CO)⁺ + allyl + 2 e⁻", "note": "CCSD(T) is unsure, since its triples move it by 0.76 eV for this value.", "ωB97M-V": 10.24, "PBE0-D3(BJ)": 10.4, "r²SCAN-D4": 10.58, "B2GP-PLYP-D3(BJ)": 10.7, "CCSD(T)": 10.54}, {"member": "e⁻ + Ru(allyl)(CO)2 → Ru(CO)2⁺ + allyl + 2 e⁻", "ωB97M-V": 10.43, "PBE0-D3(BJ)": 10.58, "r²SCAN-D4": 10.63, "B2GP-PLYP-D3(BJ)": 10.91, "CCSD(T)": 10.76}, {"member": "e⁻ + Ru(allyl)(CO)3 → Ru(CO)3⁺ + allyl + 2 e⁻", "ωB97M-V": 9.85, "PBE0-D3(BJ)": 10.05, "r²SCAN-D4": 10.21, "B2GP-PLYP-D3(BJ)": 10.46}], "agreement": {"margin": 0.05, "all methods": {"on_each_member's_sign": {"agree": 4, "disagree": 0}, "on_each_pair's_order": {"agree": 4, "disagree": 0, "too_close_to_tell": 2}}, "PBE0-D3(BJ) against ωB97M-V": {"on_each_member's_sign": {"agree": 4, "disagree": 0}, "on_each_pair's_order": {"agree": 6, "disagree": 0}, "mean_difference": 0.19, "mean_absolute_difference_as_percent_of_the_mean_size": 1.9, "mean_absolute_difference_in_changes_between_members_as_percent_of_their_mean_size": 12.6}, "r²SCAN-D4 against ωB97M-V": {"on_each_member's_sign": {"agree": 4, "disagree": 0}, "on_each_pair's_order": {"agree": 4, "disagree": 0, "too_close_to_tell": 2}, "mean_difference": 0.353, "mean_absolute_difference_as_percent_of_the_mean_size": 3.5, "mean_absolute_difference_in_changes_between_members_as_percent_of_their_mean_size": 35.2}, "B2GP-PLYP-D3(BJ) against ωB97M-V": {"on_each_member's_sign": {"agree": 4, "disagree": 0}, "on_each_pair's_order": {"agree": 6, "disagree": 0}, "mean_difference": 0.48, "mean_absolute_difference_as_percent_of_the_mean_size": 4.8, "mean_absolute_difference_in_changes_between_members_as_percent_of_their_mean_size": 27.4}, "CCSD(T) against ωB97M-V": {"on_each_member's_sign": {"agree": 3, "disagree": 0}, "on_each_pair's_order": {"agree": 3, "disagree": 0}, "mean_difference": 0.337, "mean_absolute_difference_as_percent_of_the_mean_size": 3.3, "mean_absolute_difference_in_changes_between_members_as_percent_of_their_mean_size": 10.4}}}, {"quantity": "the threshold at 0 K of dissociative attachment, with the electron on what remains, in eV", "methods_and_checks": ["A threshold is the least energy that an electron has to bring for the parts at rest, with no barrier or resonance calculated, and a negative one means that the step gives out energy. Single points in PySCF, in a triple-zeta basis with diffuse functions (quadruple zeta for CCSD(T)), on ωB97X-D3(BJ) structures, with a shared spin–orbit shift and, unless the value is vertical, zero-point energy. A member may never have been made. Each ion has the lowest form that any start reached. Other isomers weren't searched for, and may lie lower. Thresholds of attachment aren't checked against measurements."], "members": [{"member": "e⁻ + Ru(allyl) → Ru⁻ + allyl", "note": "One determinant may give only part of the spin–orbit lowering of the free Ru⁻, so thresholds that produce it may be too high.", "ωB97M-V": 1.83, "PBE0-D3(BJ)": 1.82, "r²SCAN-D4": 1.82, "B2GP-PLYP-D3(BJ)": 2.01, "CCSD(T)": 1.8}, {"member": "e⁻ + Ru(allyl)(CO) → Ru(CO)⁻ + allyl", "note": "In the reference determinant of CCSD(T), Ru(CO)⁻ is a mixture of spins (⟨S²⟩ is 1.14, against 0.75 for a pure doublet), which makes CCSD(T) and B2GP-PLYP-D3(BJ) less sure.", "ωB97M-V": 1.93, "PBE0-D3(BJ)": 1.78, "r²SCAN-D4": 1.58, "B2GP-PLYP-D3(BJ)": 1.94, "CCSD(T)": 1.68}, {"member": "e⁻ + Ru(allyl)(CO)2 → Ru(CO)2⁻ + allyl", "ωB97M-V": 2.05, "PBE0-D3(BJ)": 1.77, "r²SCAN-D4": 1.53, "B2GP-PLYP-D3(BJ)": 1.71, "CCSD(T)": 1.8}, {"member": "e⁻ + Ru(allyl)(CO)3 → Ru(CO)3⁻ + allyl", "note": "ωB97M-V lies 0.35 eV outside the other functionals' range for this value, so the main value is unsure. In smaller compounds of transition metals where it did so, CCSD(T) usually lay towards the others.", "ωB97M-V": 1.11, "PBE0-D3(BJ)": 0.76, "r²SCAN-D4": 0.52, "B2GP-PLYP-D3(BJ)": 0.68}], "agreement": {"margin": 0.05, "all methods": {"on_each_member's_sign": {"agree": 4, "disagree": 0}, "on_each_pair's_order": {"agree": 3, "disagree": 3}}, "PBE0-D3(BJ) against ωB97M-V": {"on_each_member's_sign": {"agree": 4, "disagree": 0}, "on_each_pair's_order": {"agree": 3, "disagree": 0, "too_close_to_tell": 3}, "mean_difference": -0.197, "mean_absolute_difference_as_percent_of_the_mean_size": 11.4, "mean_absolute_difference_in_changes_between_members_as_percent_of_their_mean_size": 39.4}, "r²SCAN-D4 against ωB97M-V": {"on_each_member's_sign": {"agree": 4, "disagree": 0}, "on_each_pair's_order": {"agree": 3, "disagree": 2, "too_close_to_tell": 1}, "mean_difference": -0.367, "mean_absolute_difference_as_percent_of_the_mean_size": 21.2, "mean_absolute_difference_in_changes_between_members_as_percent_of_their_mean_size": 65.4}, "B2GP-PLYP-D3(BJ) against ωB97M-V": {"on_each_member's_sign": {"agree": 4, "disagree": 0}, "on_each_pair's_order": {"agree": 3, "disagree": 3}, "mean_difference": -0.145, "mean_absolute_difference_as_percent_of_the_mean_size": 13.9, "mean_absolute_difference_in_changes_between_members_as_percent_of_their_mean_size": 74.7}, "CCSD(T) against ωB97M-V": {"on_each_member's_sign": {"agree": 3, "disagree": 0}, "on_each_pair's_order": {"agree": 1, "disagree": 1, "too_close_to_tell": 1}, "mean_difference": -0.177, "mean_absolute_difference_as_percent_of_the_mean_size": 9.1, "mean_absolute_difference_in_changes_between_members_as_percent_of_their_mean_size": 100.0}}}]}